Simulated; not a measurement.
{"subject": "Diffusion of one Cl adatom on Rh(111)", "series": ["Adatoms on Rh(111), in which the adatom changes", "Cl adatoms on metals' close-packed faces, in which the substrate's metal changes"], "substrate": "The cell has Rh₆₄ and one adatom, in 10.69 × 10.69 Å at 60°, and is 22.1 Å high. It was cut from the fcc crystal (a = 3.780 Å in PBEsol), with close-packed rows along x, and its lowest 32 atoms are held. The clean slab was relaxed in each semilocal method, also from one random shake, which found nothing lower by over 0.02 eV. No other reconstruction was tried, whatever the real face does.", "method": {"PBEsol": "Plane-wave PAW in the DFT code, with a cutoff of 420 eV (the middle of a smooth one), 3 × 3 k-points centred on Γ, Gaussian smearing of 0.15 eV extrapolated to zero, and a dipole correction. Sites and saddles were run without spin, unless a test of each found a lower magnetic state. Each site and saddle is converged to 0.03 eV/Å on DFT's own forces, and each saddle's DFT curvature along its path is negative or nearly zero, unless a doubt says otherwise. Forces had an SCF tolerance of 1e-6 eV an atom, which is looser than the default. Each energy had the default, and the program's search for lower electronic states. In a magnetic slab that search keeps the order of the slab's moments.", "r²SCAN+rVV10": "Converged in the same way at its own lattice constant (+0.2%), with a cutoff of 450 eV. Its points began at PBEsol's, and it had no search of its own for other sites or paths.", "RPBE": "Converged in the same way at its own lattice constant (+1.9%), with a cutoff of 420 eV. Its points began at PBEsol's, and it had no search of its own for other sites or paths.", "search": "The learned potential PET-MAD-S v1.6.0 and then PET-OMAD-S v1.0.0, corrected to this case's 11 PBEsol points, proposed the structures. From 6 unlike places it found 2 sites and traced 2 paths between sites. Exchange with the surface's atoms isn't covered. Every energy here is DFT's, but which sites a saddle joins, and the stability of each point in other directions, rest on that corrected potential.", "left_out": "The energies have no zero-point or thermal part, and no spin–orbit coupling. The cell is neutral, and the surface has no defects but those named."}, "known_errors": ["Against 87 measured barriers on flat faces, mostly of metals, r²SCAN+rVV10's median error is 26% (0.08 eV), more often too high than too low, which misses our mark of 20%. Between cases that share an adatom or a substrate and differ by over 0.1 eV, it has the right order in 169 of 186 pairs, with a mean error of 47% of the mean difference. The measurements have errors too, and those of different laboratories sometimes differ severalfold. On the 67 that all three have, the median errors are 25% in r²SCAN+rVV10, 26% in PBEsol and 19% in RPBE.", "Against 26 measured adsorption energies of metal atoms, nearly all on metals, r²SCAN+rVV10's median error is 26% (0.53 eV; always guessing the measured median gives 15%), and it binds too strongly in 21. That misses our mark of 10%.", "A harder search from other starts, begun on another potential, was made for 24 random cases of this sort. It changed none of 31 barriers by over 0.03 eV, and 2 more had a value in only one of the searches. Rearranged structures are only met by chance, and it met one over 0.1 eV below the usual search's lowest in 1 of those cases. In one its lowest site was 1.6 eV (20%) higher.", "In 15 random cases on flat metals, two more layers with a finer k-mesh and more vacuum changed barriers by a mean of 0.01 eV (2% of their mean size) and at most 0.03 eV, and adsorption energies by a mean of 0.04 eV (1% or less of their mean size) and at most 0.14 eV. In 1 case the larger cell gave no barrier. In one more the two cells' lowest sites were unlike structures, 2.8 eV apart.", "In 11 random cases on flat metals, a wider cell changed barriers by a mean of 0.01 eV (3% of their mean size) and at most 0.07 eV, and adsorption energies by a mean of 0.04 eV (1% of their mean size) and at most 0.11 eV. In one more the two cells' lowest sites were unlike structures, 1.1 eV apart."], "meanings": "An adsorption energy is from the clean slab and the free atom, and is negative where the atom binds. A barrier for hopping is the highest saddle on the lowest route that was found from the adatom's lowest site to a copy of it, less that site's energy. A structure counts as rearranged, and not as a site, if an atom of the slab has left its place, or if the adatom lies over 2 Å below where it would touch the slab from above (by covalent radii).", "doubts": ["Some of these results are doubtful; see the notes after them."], "energies_eV": {"barrier for hopping, in the easiest direction": {"PBEsol": 0.201, "r²SCAN+rVV10": 0.159, "RPBE": 0.12}, "adsorption energy": {"PBEsol": -3.875, "r²SCAN+rVV10": -3.766, "RPBE": -3.04}}, "agreement_between_methods": ["The barrier for hopping spans 0.081 eV among these 3 methods, or 51% of their mean size.", "The adsorption energy spans 0.835 eV among these 3 methods, or 23% of their mean size.", "They agree on the sign of each energy that more than one of them gives."], "rates_per_second": {"about": "At 25, 100, 250 and 400 °C, for crossing one copy of that saddle from the site that its barrier counts from, by transition-state theory with no tunnelling or recrossing. Every method takes PBEsol's prefactors, which treat the adatom alone, on a held slab, as a quantum harmonic oscillator. The prefactors haven't been checked against measurements, and an error of 0.1 eV in a barrier changes a rate 49-fold at 25 °C and 5.6-fold at 400 °C.", "hopping, in the easiest direction": {"prefactor": "3.7e12, 3.7e12, 3.7e12, 3.7e12 (from vibrations of 4.4, 4.4 and 7.4 THz at the site, and 4.9 and 7.8 THz across the saddle)", "note": "The barrier is under 3 kT from 250 °C in RPBE, and from 400 °C in r²SCAN+rVV10. The motion is then no longer by separate hops, and the rate is only a scale.", "PBEsol": "1.5e9, 7.1e9, 4.3e10, 1.2e11", "r²SCAN+rVV10": "7.6e9, 2.6e10, 1.1e11, 2.4e11", "RPBE": "3.5e10, 8.8e10, 2.6e11, 4.6e11", "fastest_over_slowest": "23, 12, 6, 4"}}, "routes_in_PBEsol": {"barrier for hopping, in the easiest direction": "Routes of this height span the whole plane. On the corrected potential one of them has 2 moves, of 1.5 and 1.5 Å, and advances by (-2.7, 0.0) Å."}, "sites_and_saddles_in_PBEsol": {"lowest site": {"place": "an fcc hollow (above no atom of the second layer)", "nearest_neighbours_A": "3 Rh at 2.39", "height_over_the_clean_slab's_outermost_atom_A": 1.82, "most_displaced_atom_of_the_slab": "Rh, by 0.06 Å", "adatom's_Bader_charge_e": -0.35, "adatom's_Hirshfeld_moment_muB": 0.0, "change_in_the_work_function_eV": -0.09, "atoms_around_the_adatom_A": "Cl 0.00 0.00 0.00; Rh -1.37 -0.79 -1.78; Rh 0.00 1.59 -1.79; Rh 1.38 -0.79 -1.79; Rh -2.71 1.56 -1.83; Rh 2.71 1.56 -1.83; Rh 0.00 -3.12 -1.83"}, "saddle of the hop": {"energy_over_the_lowest_site_eV": 0.201, "place": "a bridge", "nearest_neighbours_A": "2 Rh at 2.35", "height_over_the_clean_slab's_outermost_atom_A": 1.95, "most_displaced_atom_of_the_slab": "Rh, by 0.05 Å", "adatom's_Bader_charge_e": -0.36, "adatom's_Hirshfeld_moment_muB": 0.0, "change_in_the_work_function_eV": -0.02, "adatom's_rough_share_of_the_motion_along_the_path": 0.98, "atoms_around_the_adatom_A": "Cl 0.00 0.00 0.00; Rh -1.36 0.09 -1.91; Rh 1.36 0.09 -1.91; Rh 0.00 -2.24 -1.95; Rh 0.00 2.45 -1.96; Rh 2.69 -2.23 -1.96; Rh -2.69 -2.23 -1.96; Rh -2.69 2.43 -1.96; Rh 2.69 2.43 -1.96; Rh 0.00 -0.67 -4.11"}, "other site 1": {"energy_over_the_lowest_site_eV": 0.094, "place": "an hcp hollow (above an atom of the second layer)", "nearest_neighbours_A": "3 Rh at 2.39", "height_over_the_clean_slab's_outermost_atom_A": 1.86, "most_displaced_atom_of_the_slab": "Rh, by 0.05 Å", "adatom's_Bader_charge_e": -0.34, "adatom's_Hirshfeld_moment_muB": 0.0, "change_in_the_work_function_eV": -0.09, "atoms_around_the_adatom_A": "Cl 0.00 0.00 0.00; Rh -1.35 0.78 -1.81; Rh 1.36 0.78 -1.81; Rh 0.00 -1.56 -1.81; Rh 0.00 3.12 -1.87; Rh -2.70 -1.56 -1.87; Rh 2.70 -1.56 -1.87; Rh 0.00 0.00 -4.02"}}, "clean_surface": {"work_function_eV": {"PBEsol": 5.29, "r²SCAN+rVV10": 5.21, "RPBE": 4.95}, "top_layer's_d_band_centre_from_the_Fermi_level_eV": {"PBEsol": {"Rh": -1.87}}, "largest_Hirshfeld_moment_of_an_atom_muB": {"PBEsol": 0.0, "r²SCAN+rVV10": 0.5, "RPBE": 0.0}}, "free_atom": {"moment_muB": {"PBEsol": 1.0, "r²SCAN+rVV10": 1.0, "RPBE": 1.0}}, "notes_on_the_results": {"doubts": ["The clean slab is magnetic in r²SCAN+rVV10 (up to 0.50 μB on an atom), but not in PBEsol and RPBE. That magnetism may be an error of the functional, which its values then carry."]}, "run_times": ["r²SCAN+rVV10 relaxation of a bulk metal in the DFT code (1 atoms): 9 s on 8 vCPUs (AMD EPYC).", "r²SCAN+rVV10 relaxation of a clean slab (64 atoms): 1,197 s on 16 vCPUs (AMD EPYC).", "PBEsol relaxation of a bulk metal in the DFT code (1 atoms): 8 s on 8 vCPUs (AMD EPYC).", "PBEsol relaxation of a clean slab, 2 runs (64 atoms): 31 to 162 s each on 16 vCPUs (AMD EPYC).", "search for sites and paths on the learned potential PET-MAD-S v1.6.0 (65 atoms): 73 s on 8 vCPUs (Intel Xeon).", "PBEsol single points that steer the search in the DFT code, 3 runs (65 atoms): 31 to 122 s each on 16 vCPUs (AMD EPYC, Intel Xeon).", "search for sites and paths on the learned potential PET-OMAD-S v1.0.0, corrected to the DFT points so far, 3 runs (65 atoms): 77 to 105 s each on 8 vCPUs (AMD EPYC).", "PBEsol points that settle a minimum, and its search for lower states, in the DFT code, 2 runs (65 atoms): 249 to 319 s each on 16 vCPUs (AMD EPYC).", "PBEsol points that settle a saddle, and its search for lower states, in the DFT code (65 atoms): 364 s on 16 vCPUs (AMD EPYC).", "PBEsol single point of a clean slab, with the search for lower states, in the DFT code (64 atoms): 168 s on 16 vCPUs (AMD EPYC).", "PBEsol states of a free atom in the DFT code (1 atoms): 29 s on 8 vCPUs (AMD EPYC).", "PBEsol single points for the adatom's vibrations in the DFT code, 2 runs (65 atoms): 135 to 245 s each on 16 vCPUs (AMD EPYC).", "r²SCAN+rVV10 single point of a clean slab, with the search for lower states, in the DFT code (64 atoms): 282 s on 16 vCPUs (AMD EPYC).", "r²SCAN+rVV10 states of a free atom in the DFT code (1 atoms): 175 s on 8 vCPUs (AMD EPYC).", "r²SCAN+rVV10 points that settle a minimum, and its search for lower states, in the DFT code, 2 runs (65 atoms): 459 to 973 s each on 16 vCPUs (Intel Xeon).", "r²SCAN+rVV10 points that settle a saddle, and its search for lower states, in the DFT code (65 atoms): 445 s on 16 vCPUs (AMD EPYC).", "RPBE relaxation of a bulk metal in the DFT code (1 atoms): 8 s on 8 vCPUs (AMD EPYC).", "RPBE relaxation of a clean slab, 2 runs (64 atoms): 42 to 255 s each on 16 vCPUs (AMD EPYC).", "RPBE single point of a clean slab, with the search for lower states, in the DFT code (64 atoms): 211 s on 16 vCPUs (AMD EPYC).", "RPBE states of a free atom in the DFT code (1 atoms): 31 s on 8 vCPUs (AMD EPYC).", "RPBE points that settle a minimum, and its search for lower states, in the DFT code, 2 runs (65 atoms): 268 to 358 s each on 16 vCPUs (AMD EPYC).", "RPBE points that settle a saddle, and its search for lower states, in the DFT code (65 atoms): 270 s on 16 vCPUs (AMD EPYC)."]}